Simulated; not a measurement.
{"formula": "La3YSe6", "space_group": "Pnnm", "property": "electric field gradients and quadrupole couplings", "method": {"name": "r²SCAN+rVV10", "program": "dft", "known_error": "In our tests on 74 crystals, 83 quadrupole couplings of various elements lay typically 10% from the measured ones, and within 25% four times in five, though small ones can be far off."}, "notes": ["The gradients are for atoms at rest. Vzz is the tensor's principal value of largest size. A coupling is the size of eQVzz/h, for the isotope's tabulated quadrupole moment Q (Stone, IAEA, INDC(NDS)-0833, 2021). A site's number counts its element's sites in the structure's order."], "caution": "The crystal's structure or ground state is in some doubt; see the notes after the results.", "values": {"sites": {"La1": {"Vzz_1e21_V_per_m2": -6.45, "asymmetry": 0.43, "Vzz_axis": "along c", "isotope": "139La", "quadrupole_coupling_size_MHz": 32.1, "highest_NQR_line_MHz": 6.75}, "La2": {"Vzz_1e21_V_per_m2": -7.49, "asymmetry": 0.6, "Vzz_axis": "at 26° to its shortest bond (to Se)", "isotope": "139La", "quadrupole_coupling_size_MHz": 37.3, "highest_NQR_line_MHz": 7.68}, "La3": {"Vzz_1e21_V_per_m2": 4.75, "asymmetry": 0.18, "Vzz_axis": "at 81° to its shortest bond (to Se)", "isotope": "139La", "quadrupole_coupling_size_MHz": 23.7, "highest_NQR_line_MHz": 5.05}, "Y1": {"Vzz_1e21_V_per_m2": -6.87, "asymmetry": 0.25}, "Y2": {"Vzz_1e21_V_per_m2": -1.23, "asymmetry": 0.68}, "Se1": {"Vzz_1e21_V_per_m2": -3.33, "asymmetry": 0.39}, "Se2": {"Vzz_1e21_V_per_m2": -5.91, "asymmetry": 0.42}, "Se3": {"Vzz_1e21_V_per_m2": -4.4, "asymmetry": 0.77}, "Se4": {"Vzz_1e21_V_per_m2": -7.81, "asymmetry": 0.37}, "Se5": {"Vzz_1e21_V_per_m2": -5.43, "asymmetry": 0.3}, "Se6": {"Vzz_1e21_V_per_m2": -5.96, "asymmetry": 0.68}}}, "structure": {"cell": {"a": 14.75, "b": 17.788, "c": 4.187}, "sites": [["La", "4g", 0.2498, 0.1012, 0], ["La", "4g", 0.3184, 0.8487, 0], ["La", "4g", 0.4521, 0.2811, 0], ["Y", "2a", 0, 0, 0], ["Y", "2c", 0, 0.5, 0], ["Se", "4g", 0.1047, 0.2463, 0], ["Se", "4g", 0.1246, 0.8872, 0], ["Se", "4g", 0.1862, 0.7096, 0], ["Se", "4g", 0.1897, 0.4763, 0], ["Se", "4g", 0.4066, 0.579, 0], ["Se", "4g", 0.4768, 0.1066, 0]], "relaxed_in": "r²SCAN+rVV10", "starting_structure": "a guess, made by putting other elements into another crystal's structure, and relaxing or resizing it with learned potentials"}, "ground_state": {"method": "r²SCAN+rVV10", "program": "dft", "energy_above_hull_meV_per_atom": 0, "magnetic_order": "none"}, "notes_on_the_results": {"notes": ["The remaining notes are on the crystal's structure and ground state.", "At its size, the gap in r²SCAN+rVV10 is typically 20 to 40% too narrow, by our tests, and can be under half the real one."]}, "run_times": {"this_property": ["r²SCAN+rVV10 single point with electric field gradients (40 atoms, 40 k-points): 32 s on 16 vCPUs (AMD EPYC)."]}}